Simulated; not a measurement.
{"formula": "BaMgF4", "space_group": "Cmcm", "property": "large polarons", "method": {"name": "r²SCAN, by Fröhlich's model and Feynman's solution of it, from the band masses, the Born charges and the vibrations at Γ", "program": "dft", "known_error": "In our tests on six simple semiconductors and halides, the electrons' coupling lay within 20% of the value that follows from measurements in five (listed by Devreese, arXiv:cond-mat/0004497) and was half of it in CuCl (whose measured phonon we took from memory), and holes, edges of d or f bands and compounds of Pb, Bi or Po weren't tested."}, "notes": ["Masses are in electron masses, at the polar phonons' energy from each band edge, and α is the Fröhlich coupling. The model leaves out short-range forces, which can trap a carrier whatever its α.", "Here k is in the reciprocal vectors of the cell that is given.", "The remaining notes are on the crystal's structure and ground state.", "A real form can lie above another if it is made at high pressure or temperature. DFT can also misrank two forms, as r²SCAN puts rutile above anatase, and hcp Co above bcc.", "The gap of a halide in r²SCAN is typically 25 to 35% too narrow, by our tests."], "caution": "Some of these results are doubtful; see the notes after them.", "structure": {"cell": {"a": 4.153, "b": 14.263, "c": 5.751}, "sites": [["Ba", "4c", 0, 0.3563, 0.25], ["Mg", "4c", 0, 0.0914, 0.25], ["F", "4a", 0, 0, 0], ["F", "4c", 0, 0.5843, 0.25], ["F", "8f", 0, 0.1869, 0.0114]], "relaxed_in": "r²SCAN", "starting_structure": "a calculated one from the Materials Project"}, "values": {"electron_frohlich_coupling": null, "electron_polaron_binding_meV": null, "electron_polaron_mass_m_e": null, "hole_frohlich_coupling": null, "hole_polaron_binding_meV": null, "hole_polaron_mass_m_e": null, "mean_longitudinal_polar_phonon_meV": null}, "ground_state": {"method": "r²SCAN", "program": "dft", "energy_above_hull_meV_per_atom": 12, "magnetic_order": "none"}, "notes_on_the_results": {"notes": ["A vibration at Γ is imaginary, at 72i cm⁻¹, so the crystal would distort. That vibration's kinetic energy is 90% F.", "ε∞ is 2.26. What follows is for the undistorted crystal, and leaves out any vibration that stays imaginary with the long wave's own field. By the others, 1/ε∞ − 1/ε₀, as a mean over directions, is 0.350. The longitudinal polar modes that screen most lie between 18 and 75 meV. One mean stands for them only roughly. Of all this, only ε∞ counts as a value.", "Electrons, at Γ: the conductivity mass is 0.51, and α uses ⟨√m⟩² = 0.51. Summed over the polar modes, α is 4.75, and with a mean phonon of 40 meV the length √(ħ/2mω) is 13.6 Å. The polaron is bound by 206 meV, and its mass is 1.8. None of these numbers for the electrons counts as a value, since the crystal would distort.", "Holes, at Γ: the conductivity mass is 3.1, and α uses ⟨√m⟩² = 3.6, over 2 bands. Summed over the polar modes, α is 12.60, and with a mean phonon of 40 meV the length √(ħ/2mω) is 5.1 Å. The polaron is bound by 797 meV, and its mass is 1800. With the band's anisotropy, the coupling is taken to add to the polaron's mass as α = 14.02 would in a round band. The bands' mixing, which is left out, would make the polaron heavier. By direction and band, the masses run from about 1.0 to 6.6 or more, so one mass stands for them only roughly. The polaron's binding and mass are unsure, since so strongly coupled a carrier may well trap itself and hop, which a large polaron's model doesn't describe. None of these numbers for the holes counts as a value, since the crystal would distort, and since in r²SCAN another valley at a point near k = (0.51, 0, 0.34), or a flat stretch of the band, lies within 0.05 eV of their edge, and the model leaves that out.", "The remaining notes are on the crystal's structure and ground state.", "Another structure of this formula, a measured one (COD 2104451) in space group Cmc2_1, lies 8 meV per atom below the crystal."]}, "run_times": {"this_property": ["r²SCAN DFPT Γ-point phonons, permittivity and Born charges with their ground state (12 atoms, 48 k-points, further k-points of its own for the field's response): 20 s on 16 vCPUs (AMD EPYC).", "r²SCAN single point with band energies, 3 runs (12 atoms, 48 k-points): from 8 s (bands at 15 k-points) to 13 s (bands at 56 k-points) on 4 vCPUs (Intel Xeon), summing to 30 s.", "Together these used 7.3 vCPU-minutes."]}}